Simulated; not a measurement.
{"formula": "V5Se4", "space_group": "C2/m", "property": "phonon-limited electrical resistivity", "method": {"name": "An attempt at harmonic phonons and their coupling to each spin's electrons by linear response in PBEsol, without spin–orbit coupling", "program": "dft", "known_error": "It leaves out magnons and disorder of the spins, and in our tests it gave 0.24 to 0.79 times the measured resistivities of seven magnets that are ordered at 300 K, and Fe's current a polarisation of 21%, against 77% measured in a film (arXiv:2412.20531)."}, "notes": ["It's in PBEsol since the DFT code's linear response in r²SCAN doesn't take magnets.", "The remaining notes are on the crystal's structure and ground state.", "r²SCAN can give a metal moments that are too large, or that the real one lacks, and can choose the wrong order.", "r²SCAN's large moments on V made several metals' volumes over 5% too large in our tests."], "caution": "The crystal's structure or ground state is in some doubt; see the notes after the results.", "structure": {"cell": {"a": 12.832, "b": 3.817, "c": 9.035, "beta": 131.63}, "sites": [["V", "2a", 0, 0, 0], ["V", "4i", 0.3078, 0, 0.6912], ["V", "4i", 0.4053, 0, 0.0727], ["Se", "4i", 0.0652, 0, 0.339], ["Se", "4i", 0.2628, 0, 0.1903]], "relaxed_in": "r²SCAN", "starting_structure": "a calculated one from the Materials Project"}, "values": {"resistivity_300K_microohm_cm": null}, "ground_state": {"method": "r²SCAN", "program": "dft", "energy_above_hull_meV_per_atom": 63, "magnetic_order": "antiferromagnetic"}, "notes_on_the_results": {"notes": ["No value is given. PBEsol loses its moments, so the response would be of another state than the ground state's. Either state may be the real one.", "The remaining notes are on the crystal's structure and ground state.", "The crystal's relaxation began in space group I4/m with 9 atoms in the primitive cell, and didn't keep that symmetry.", "The ground state's bands, in r²SCAN, touch or overlap only slightly, and that functional can close a real gap."]}, "run_times": {"this_property": ["PBEsol single point, 2 runs (18 atoms): 26 s (36 k-points, spin-polarised) and 39 s (324 k-points) on 4 vCPUs (AMD EPYC).", "PBEsol single point (18 atoms, 324 k-points, spin-polarised): 24 s on 16 vCPUs (AMD EPYC).", "PBEsol relaxation, 2 runs (18 atoms): 21 s (144 k-points, 7 steps) and 49 s (120 k-points, spin-polarised, 12 steps) on 16 vCPUs (AMD EPYC).", "Together these used 29 vCPU-minutes."]}}